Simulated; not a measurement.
{"formula": "CdIn4P4Se", "space_group": "R3m", "property": "lattice thermal conductivity", "of": {"temperature_K": 300}, "method": {"name": "the phonons' Boltzmann equation with three-phonon, four-phonon and isotope scattering, and wave-like tunnelling between branches, on forces from r²SCAN+rVV10", "program": "The DFT code, phono3py 4.13 and FourPhonon 1.3, with our own scripts for the force constants", "known_error": "In our test of r²SCAN near 300 K on 44 crystals that are bonded in three dimensions, it lay typically 13% above single crystals' measured values and 50% above polycrystals', and one in ten was off by a factor of 2."}, "notes": ["The crystal is taken as perfectly ordered, and any mixing of its elements on one kind of site, as in a solid solution, would usually lower the conductivity, and greatly if their masses differ widely.", "The conductivity is a mean over directions, for the perfect lattice as it is at 0 K, whether or not that survives to this temperature.", "The force constants were fitted to the forces in 142 randomly displaced supercells, with Born charges found by perturbation theory with r²SCAN.", "The strongest bonds set the cubic forces' share, which says little of a loosely held atom.", "The carriers' medians are weighted by the heat that each mode carries, and that of the free path needn't be the product of the other two. These medians follow whichever modes still carry the heat, so more scattering can raise them.", "Branches are counted from the lowest at each wavevector.", "The phonons' mesh has 867 wavevectors, and a listed mode's share of the heat is that of all its equivalent wavevectors together. The modes nearest Γ also stand for the longer waves that the mesh misses, so their shares, and those of the lowest frequencies, depend on the mesh. The four-phonon rates are sampled at random, so the lifetime and share of a mode that is scattered mostly that way can be far off.", "Tunnelling between branches is in the conductivity, and is left out of the shares of the heat and of the medians.", "The grains' walls are taken to scatter every phonon. The values by axis within one grain have the bulk crystal's tunnelling.", "An element's sites are numbered in the order in which the structure lists them.", "Wavevectors q are in the reciprocal axes of the conventional cell."], "caution": "The crystal's structure or ground state is in some doubt; see the notes after the results.", "values": {"conductivity_W_per_m_K": 13, "conductivity_by_axis_W_per_m_K": {"a": 15, "b": 15, "c": 7.8}, "isotopically_pure_conductivity_W_per_m_K": 13, "conductivity_in_100_nm_grains_W_per_m_K": 5.9, "conductivity_by_axis_within_one_100_nm_grain_W_per_m_K": {"a": 7.5, "b": 7.5, "c": 2.5}, "frequency_below_which_heat_is_carried_in_100_nm_grains_cm-1": {"50%": 66, "90%": 115}, "percent_of_heat_by_the_lowest_three_branches_in_100_nm_grains": 20, "lattice_thermal_diffusivity_mm2_per_s": 8.6, "isochoric_heat_capacity_MJ_per_m3_K": 1.46, "heat_carriers": {"median_free_path_nm": 99, "median_speed_km_per_s": 2.0, "median_lifetime_ps": 51, "percent_of_heat_capacity_that_carries_half_the_heat": 1.9}, "frequency_below_which_heat_is_carried_cm-1": {"50%": 52, "90%": 88}, "percent_of_heat_by_frequency_cm-1": {"0 to 20": 12, "20 to 40": 27, "40 to 60": 19, "60 to 80": 27, "80 to 100": 8, "100 to 120": 3, "over 120": 4}, "percent_of_heat_by_branch": {"1": 13, "2": 17, "3": 7, "4": 5, "5": 11, "6": 5, "7 to 30": 41}, "modes_that_carry_the_most_heat": [{"branch": 2, "at": "q = (1/17, 0, 0)", "equivalent_wavevectors": 6, "frequency_cm-1": 14, "speed_km_per_s": 2.5, "lifetime_ps": 510, "percent_of_heat": 4.4}, {"branch": 3, "at": "q = (1/17, 0, 0)", "equivalent_wavevectors": 6, "frequency_cm-1": 26, "speed_km_per_s": 4.2, "lifetime_ps": 150, "percent_of_heat": 3.8}, {"branch": 1, "at": "q = (1/17, 0, 0)", "equivalent_wavevectors": 6, "frequency_cm-1": 12, "speed_km_per_s": 2.3, "lifetime_ps": 460, "percent_of_heat": 3.6}, {"branch": 5, "at": "q = (1/17, 0, 1)", "equivalent_wavevectors": 6, "frequency_cm-1": 37, "speed_km_per_s": 3.7, "lifetime_ps": 100, "percent_of_heat": 2.1}, {"branch": 1, "at": "q = (1/17, 0, 1)", "equivalent_wavevectors": 6, "frequency_cm-1": 20, "speed_km_per_s": 2.2, "lifetime_ps": 270, "percent_of_heat": 2.0}, {"branch": 5, "at": "q = (0, 0, 1)", "equivalent_wavevectors": 2, "frequency_cm-1": 32, "speed_km_per_s": 4.9, "lifetime_ps": 120, "percent_of_heat": 1.9}, {"branch": 2, "at": "q = (0, 1/17, 1)", "equivalent_wavevectors": 6, "frequency_cm-1": 23, "speed_km_per_s": 2.4, "lifetime_ps": 180, "percent_of_heat": 1.6}, {"branch": 2, "at": "q = (1/17, 0, 1)", "equivalent_wavevectors": 6, "frequency_cm-1": 22, "speed_km_per_s": 2.3, "lifetime_ps": 190, "percent_of_heat": 1.5}], "heat_capacity_weighted_anharmonic_linewidth_percent_of_frequency": 0.82, "cubic_forces_at_classical_thermal_displacements_percent_of_harmonic": 18, "four_phonon_percent_of_heat_carrying_phonons_scattering": 23, "tunnelling_percent_of_conductivity": 1}, "structure": {"cell": {"a": 4.178, "c": 51.618}, "sites": [["Cd", "3a", 0, 0, 0], ["In", "3a", 0, 0, 0.1957], ["In", "3a", 0, 0, 0.3977], ["In", "3a", 0, 0, 0.5945], ["In", "3a", 0, 0, 0.7967], ["P", "3a", 0, 0, 0.0484], ["P", "3a", 0, 0, 0.2455], ["P", "3a", 0, 0, 0.4475], ["P", "3a", 0, 0, 0.8464], ["Se", "3a", 0, 0, 0.645]], "relaxed_in": "r²SCAN+rVV10", "starting_structure": "a calculated one, made by putting other elements into a structure from the Materials Project or the Crystallography Open Database and relaxing it with the learned potential PET-OMat"}, "ground_state": {"method": "r²SCAN+rVV10", "program": "dft", "energy_above_hull_meV_per_atom": 11, "magnetic_order": "none"}, "notes_on_the_results": {"notes": ["The conductivity would be 35% higher without four-phonon scattering, and 1% lower in the relaxation-time approximation.", "Our own correction for the longest sound waves, which phono3py's mesh samples poorly, gives 10% of the conductivity.", "By the fitted force constants, the lowest optical mode at Γ is 31 cm⁻¹, moving the atoms mostly perpendicular to c, with 46% of its kinetic energy on Cd, 24% on In (12% on In1) and 24% on Se; and the lowest mode of the waves that double the cell, at q = (0, 0, 3/2), is 19 cm⁻¹, moving the atoms mostly perpendicular to c, with 79% of its kinetic energy on In (25% on In1 and 24% on In4) and 21% on P. Under 40 cm⁻¹ the fit can be off by tens of cm⁻¹, and can hide a weak instability.", "A separate calculation of its harmonic spectrum, by frozen waves, found no imaginary mode at its own wavevectors.", "The remaining notes are on the crystal's structure and ground state.", "At its size, the gap in r²SCAN+rVV10 is typically 20 to 40% too narrow, by our tests, and can be under half the real one."]}, "run_times": {"this_property": ["Drawing of randomly displaced supercells: 1 s on 4 vCPUs (AMD EPYC).", "r²SCAN+rVV10 single point, 142 runs: from 6 s (40 atoms, 6 k-points) to 41 s (50 atoms, 24 k-points) on 16 vCPUs, summing to 30 min.", "r²SCAN+rVV10 single point, 4 runs (40 atoms, 4 k-points): 18 to 29 s each on 4 vCPUs (AMD EPYC), summing to 88 s.", "r²SCAN DFPT permittivity and Born charges with their ground state (10 atoms, 121 k-points, 484-point k-mesh for the density and further k-points of its own for the field's response): 80 s on 16 vCPUs (AMD EPYC).", "phono3py and FourPhonon, phonon Boltzmann transport with three-phonon scattering and randomly sampled four-phonon processes, after a fit of force constants to given forces (10 atoms, 867 three-phonon q-points): 3.0 min on 16 vCPUs (AMD EPYC).", "Together these used 9.2 vCPU-hours."]}}